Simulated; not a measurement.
{"fragment": "SiSiSi", "formula": "Si3", "face": "Mo(110)", "about": "Part of a survey of atoms and small clusters of C, B, Si and P, some with N or O, which a precursor or co-reactant might leave in the thermal atomic layer deposition of Mo on itself. The slab was cut from the crystal at rev-vdW-DF2's lattice (a = 3.149 Å), and is 6.7 Å thick, with its lowest 50% of atoms held. In rev-vdW-DF2's tests of this slab with Cl, CO and an adatom, a finer k-mesh than the energies' moved an energy of adsorption by up to 0.03 eV (1.5%), a wider cell (where the site was the same) by 0.02 eV (0.8%), and more held layers by 0.02 eV (0.9%), where the percentages are of those energies' mean size. ", "method": "Plane-wave PAW DFT. rev-vdW-DF2 made the structures and vibrations, from starts that learned potentials proposed, and r²SCAN+rVV10, optB88-vdW and RPBE are single points on those structures. optB88-vdW is close kin to rev-vdW-DF2, so their agreement shows little, and RPBE has no dispersion, so it binds large fragments too weakly. A star marks what is adsorbed. Each fragment is alone in its cell on a clean face, where a film that grows is crowded and rough. Energies are electronic, with no zero-point energy unless they say so. The slab is Mo64, with its lowest 32 atoms held, in a cell of 1.12 nm² by 22.5 Å, with a dipole correction. Its k-mesh is 2×2 shifted for structures and 3×3 for energies, which are extrapolated from a Gaussian smearing of 0.2 eV. Each energy had a search for lower electronic states. rev-vdW-DF2's also tested for a magnet, and the other methods have spin only where it found one. Free molecules and solids were relaxed in rev-vdW-DF2 too, in cells and meshes of their own, and each method has one cutoff for them and the slab. Atoms count as bonded within 1.22 times the sum of their covalent radii plus 0.1 Å, and hollows of different stacking aren't told apart. Wavenumbers are with the slab held still, so by the reduced mass the stretch of a bond to one of its atoms is too low, by up to about half where that atom is much the lighter.", "search": "The learned potential PET-MAD relaxed 112 starts, which were made by docking it at random sites. It then tried 64 changes to the lowest. Another learned potential relaxed 144 more starts. DFT relaxed 2 of the proposed structures.", "known_errors": ["Against 9 binding energies of H, O and small molecules on Ru, Rh and Ir, derived from measurements, the mean absolute error was 0.33 eV (29% of the mean size) in rev-vdW-DF2, 0.49 (43%) in r²SCAN+rVV10, 0.33 (29%) in optB88-vdW and 0.29 (25%) in RPBE. In rev-vdW-DF2, all of them were too strong. RPBE's error is mostly that of NH₃ and two alkanes, which it binds too weakly or not at all. In rev-vdW-DF2, 7 differences between them of over 0.2 eV (0.61 on average) were 25% off, and 100% had the right sign. So rev-vdW-DF2 missed our pass mark (0.2 eV and 25%, with differences under 50% off and 85% right in sign). Trends between faces are barely tested. No measured case had a halogen, a precursor or a large ligand, or was on Mo or a compound.", "No measured case had B, Si, P, a bare cluster or a C–C scission, and the error in an energy of formation grows with each atom.", "A random 75 early fragments were searched again, about three times as hard and from another seed. In rev-vdW-DF2 that found a state over 0.1 eV lower (3% of a mean formation energy) in 6 of them, by at most 0.8 eV. The larger ones among them had had about 50 to 65 starts on PET-MAD, where later ones have 112."], "first_starts_that_became_something_else_on_PET-MAD": {"Si2* + Si*": 9}, "formation_energy_eV": {"reaction": "3 SiH4(g) → SiSiSi* + 6 H2(g)", "rev-vdW-DF2": -3.36, "r²SCAN+rVV10": -3.47, "optB88-vdW": -2.96, "RPBE": -2.6, "range": "0.87 eV, 28% of their mean size (0.51 eV without RPBE)", "signs": "agree"}, "formation_energy_per_atom_eV": {"rev-vdW-DF2": -1.12, "r²SCAN+rVV10": -1.16, "optB88-vdW": -0.99, "RPBE": -0.87}, "in_rev-vdW-DF2": {"bonded": "Si to 4 Mo (×3)", "bonds_to_the_slab_Å": {"Si1–Mo(s)": [2.46, 2.56, 2.78, 3.02], "Si2–Mo(s)": [2.58, 2.58, 2.82, 3.18], "Si3–Mo(s)": [2.46, 2.56, 2.78, 3.02]}, "own_bonds_Å": {"Si1–Si2": 2.43, "Si2–Si3": 2.43}, "bader_charge_e": -0.68, "bader_charges_e": {"Si1": -0.22, "Si2": -0.24, "Si3": -0.22}, "work_function_eV": {"clean": 4.84, "with_it": 4.93}, "d_band_centre_of_the_bonded_atoms_when_clean_eV": -0.21, "largest_move_of_a_slab_atom_Å": 0.09, "wavenumbers_cm-1": "116 129 176 196 237 279 281 322 329", "structure_Å": "Si1 0.00 0.00 1.91; Si2 2.40 0.37 2.03; Si3 1.95 2.76 1.91; Mo(s) -1.02 -1.16 0.00; Mo(s) -1.90 1.47 0.09; Mo(s) 1.72 -1.13 0.04; Mo(s) 0.80 1.50 -0.01; Mo(s) 4.45 -1.08 0.09; Mo(s) 3.59 1.51 0.04; Mo(s) -0.07 4.06 0.09; Mo(s) 2.70 4.11 0.00"}, "run_times": ["a search for a fragment's poses with the learned potential PET-MAD (67 atoms): 159 s on 16 vCPUs (AMD EPYC).", "relaxations with a learned potential, and not DFT (67 atoms): 5 s on one shared H100.", "rev-vdW-DF2 relaxation of a slab, 3 runs (64 to 67 atoms): 29 to 188 s each on 16 vCPUs (AMD EPYC, Intel Xeon).", "rev-vdW-DF2 single point on a slab, with a search for lower electronic states, 3 runs (64 to 67 atoms): 19 to 351 s each on 16 vCPUs (AMD EPYC, Intel Xeon).", "r²SCAN+rVV10 single point on a slab, with a search for lower electronic states, 2 runs (64 to 67 atoms): 123 to 579 s each on 16 vCPUs (AMD EPYC, Intel Xeon).", "optB88-vdW single point on a slab, with a search for lower electronic states, 2 runs (64 to 67 atoms): 37 to 88 s each on 16 vCPUs (AMD EPYC, Intel Xeon).", "RPBE single point on a slab, with a search for lower electronic states, 2 runs (64 to 67 atoms): 32 to 52 s each on 16 vCPUs (AMD EPYC, Intel Xeon).", "rev-vdW-DF2 force constants of an adsorbate by finite differences in the DFT code (67 atoms): 343 s on 16 vCPUs (Intel Xeon)."]}